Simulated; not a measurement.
{"title": "Br₂ breaking the last Si–Si back bond of (*Si)SiF₃, on Si(100)-(2×1), with one F on each dimer atom (after 2 F₂)", "sort": "cleavage of the last back bond", "process": "chemical etching, by neutral molecules or atoms in a vacuum, with no ions, light or solvent", "equation": "(*Si)SiF₃ + Br₂(g) → *SiBr + SiBrF₃(g)", "notation": "A star marks an atom that is bound to the rest of the solid, a dot a dangling bond, and (g) one molecule or atom in the gas.", "surface": "Si(100)-(2×1), with one F on each dimer atom. The surface had already been through (*Si)₂(*SiF)SiF + F₂(g) → (*Si)₂SiF₂ + *SiF₂. Then came (*Si)₂SiF₂ + F₂(g) → (*Si)SiF₃ + *SiF. Each earlier step gave the lowest such product that a search found, whatever its barrier.", "molecules": ["Br₂, bromine"], "series": [{"series": "A molecule breaks one of a surface atom's bonds (the proton's relay: none; the surface: Si(100)-(2×1), with one F on each dimer atom; the site: 1; the bond: to *Si (a back bond); the atom's end groups: F₃; the atom's bonds to the solid: 1; the earlier steps: 2 × F₂)", "what_changes": "the etchant", "here": "Br₂"}, {"series": "A molecule breaks one of a surface atom's bonds (the etchant: Br₂; the proton's relay: none; the atom's end groups: F₃; the atom's bonds to the solid: 1; the earlier steps: 2 × F₂; the kind of bond: one to the solid)", "what_changes": "the surface and its site", "here": "Si(100)-(2×1), with one F on each dimer atom; site 1; (*Si)SiF₃; bond to *Si (a back bond)"}, {"series": "A molecule breaks one of a surface atom's bonds (the etchant: Br₂; the proton's relay: none; the surface: Si(100)-(2×1), with one F on each dimer atom; the site: 1; the atom's end groups at first: F; the kind of bond: one to the solid; the earlier steps' gas: F₂)", "what_changes": "the number of earlier steps on that atom", "here": "2, (*Si)SiF₃, bond to *Si (a back bond)"}], "method": {"slab": "The slab was cut from the bulk crystal, with 7 atomic layers and an H-capped back. The lowest 2 layers and their H are held. For this record DFT relaxed all but the 32 held atoms of the slab's 84 (Si₅₆H₁₆F₁₂), in a periodic cell of 10.87 by 10.87 Å at 90° (1.18 nm²) that is 27.5 Å high. The cell's sides and the held atoms' places were set beforehand, with our DFT code, another plane-wave PAW code.", "dft": "Plane-wave PAW DFT in VASP 6.6.1, with a cutoff of 500 eV, a 2×2 mesh of k-points shifted from Γ by 0.5 and 0.5 of a step, Gaussian smearing of 0.01 eV and a dipole correction. Each gas is one molecule in a box, at the same cutoff. The PAW datasets are VASP's Br_GW, F_GW_new, H_GW and Si, whose projectors are applied in real space on slabs. Structures were converged on r²SCAN+rVV10's own forces, to 0.03 eV/Å unless a doubt says otherwise, by our optimiser, in which a learned potential only chooses the next point. Each energy is then a single point from a fresh start, with its total moment held at a whole number. Where a closed shell on a slab had orbitals that polarise easily, or a narrow gap, a start with opposed moments was tried too, and a triplet if that won, if the gap was narrow or, in r²SCAN+rVV10, if one atom had filled and empty levels close together. A molecule with a small gap was tried at other total moments. Other methods began from r²SCAN+rVV10's moments, and on a slab kept an open shell's total. The lowest state is given, and that search can miss a lower one. The values in HSE06-D3(BJ), rev-vdW-DF2 and RPBE are such single points on r²SCAN+rVV10's structures, and not those methods' own minima or saddles. RPBE has no dispersion term, so can put a state that dispersion binds, as it does a large adsorbed molecule, far too high. Short launches in RPBE start each run, seed its spins, and print the charges of r²SCAN+rVV10's orbitals, which they then hold still. Their energies and forces, of which VASP can warn, aren't used. HSE06's exact exchange is on VASP's coarser grid (PRECFOCK = Fast), which by an estimate puts about 1% of such cases off by 0.02 to 0.05 eV, or over 10% of a small value.", "search": "Paths were searched with the potential PET-MAD (PET-MAD-S 1.6, learned from r²SCAN without spin), with D3(BJ) added. From 1 choice of reacting atoms it relaxed 97 poses with the bonds half made, tried to climb from 4 of them to saddles, and drove the bonds from 26 other starts, and found 1 path. 2 of the lowest paths were then tried in DFT. A path, or another reaction altogether, may exist. Beside those counts, a second search from 22 new starts, with another learned potential, offered DFT one further path. Paths that begin after some other reaction were refused. That was so for 19 of the first search's tries, so another reaction may come first. The lowest product was also sought by a second search, from new starts. In a further try DFT started again from 1 saddle of earlier searches, with the product at any like bond now counting. Of 1 start, none gave the step's new bonds with no other change, and 1 took the etchant to another atom or bond.", "zero_point_terms": "They are harmonic, from the vibrations of 10 atoms at and around the reacting bonds, with all the others held. DFT's are from central differences of 0.03 Å, which soften the turning of an X–H, so that a free H₂'s or HF's reads up to about 200i cm⁻¹. "}, "known_errors": ["Where 17 saddles from the same search were set against experiments, mostly for small molecules on silicon and metals, r²SCAN+rVV10's energy from the gas was off by 0.38 eV on average (70% of their mean size), and too low in 16. Against seven measured activation energies of eliminations from silanes, halodisilanes and germanes in the gas, r²SCAN+rVV10 with zero-point terms was off by 0.18 eV on average (8%), and missed our mark on the changes between like reactions (0.28 eV off, or about 100% of their mean size). On those molecules ωB97M-V (7%) and CCSD(T) (5%) met our marks. The highest step of one atom's removal didn't predict the measured activation energies of eight whole etches of Si and SiO₂, and missed our mark. Three of those, all by halogens or their atoms, had a stage for which no path to a stable product was found, and the other five were off by 0.8 eV on average (about 80%). These checks, and any counts of repeated searches, are from calculations in our DFT code, another code. The quickest 26 of 28 steps that were searched afresh in both codes had the same sort of outcome, though in one a search found only a part of the path. Their r²SCAN+rVV10 barriers and other energies differed by a mean 0.018 eV (under 2%), and by at most 0.05 eV but for two reaction energies (0.13 and 0.28 eV), whose searches probably found different products. The other 2 weren't compared.", "In a random 44 steps with a whole barrier, a harder search from another seed moved that by a mean 0.04 eV (3%), and lowered no highest saddle by over 0.05 eV, but in two it found only a barrier 0.3 or 0.5 eV (5 or 48%) higher. Of eight with a partial or stray path, it lowered one by 1.05 eV (75% of those barriers' mean). Of 11 with no barrier, it gave a saddle in one. ", "Energies are electronic ones, extrapolated to no smearing, with no zero-point, thermal or entropy terms and no spin–orbit coupling. They hold for this slab and coverage, and the slab's size wasn't varied for this case.", "A surface that earlier steps prepared may not be in its lowest form. ", "The earlier steps leave the group in a pit, where its neighbours' new atoms can press on it, and its leaving relieves that strain. "], "doubts": ["In this step both of the molecule's halves form new bonds. A step in which one atom is taken and the rest escapes as a radical wasn't searched, and may be easier."], "reacting_bonds": {"mechanism_searched": "The reacting Si atom gains Br, and the Si atom from which it parts gains Br.", "where_the_product's_search_began": "directly", "bonds_to_form": ["Si49–Br85", "Si41–Br86"], "bonds_to_break": ["Br85–Br86", "Si49–Si41"]}, "outcome": "No path for this step was found, so the barrier is unknown. The search ended thus: “It reacted in another way first.” The product is the lowest that a separate search with the potential found, relaxed by DFT.", "values": [{"quantity": "barrier", "definition": "No path was found.", "eV": null}, {"quantity": "adsorption energy", "definition": "The energy of the adsorbed complex less that of the reactants apart. It's negative where the gas binds, before it reacts. Only places near the reacting sites were searched.", "eV": {"r²SCAN+rVV10": -0.26, "HSE06-D3(BJ)": -0.27, "rev-vdW-DF2": -0.24, "RPBE": 0.19}, "agreement": "The slab's 3 methods with dispersion agree on the sign, and span 0.03 eV, or 12% of r²SCAN+rVV10's value. RPBE, without dispersion, has the opposite sign to r²SCAN+rVV10.", "zero_point_term_to_add_eV": {"r²SCAN+rVV10": 0.01}}, {"quantity": "reaction energy", "definition": "The energy of the products apart less that of the reactants apart. It's negative where the step releases energy.", "eV": {"r²SCAN+rVV10": -2.28, "HSE06-D3(BJ)": -2.28, "rev-vdW-DF2": -2.14, "RPBE": -2.46}, "agreement": "The slab's 3 methods with dispersion agree on the sign, and span 0.14 eV, or 6% of r²SCAN+rVV10's value. RPBE, without dispersion, has the same sign as r²SCAN+rVV10.", "zero_point_term_to_add_eV": {"r²SCAN+rVV10": 0.01}}], "states": {"about": "All of these are r²SCAN+rVV10's, unless a key names another method. An atom's number is its place in the cell, and a bonded neighbour is any atom within about 1.3 times the sum of the covalent radii, which at a saddle can be a mere contact. Energies count from the surface before the step, with any arriving gas far away. A slab's gap and edges are those of the whole thin slab at its k-points, surface states and underside included, so they aren't the material's own. Those points omit Γ, so they can overstate even the slab's gap, and serve only to compare states. Where a molecule has no bound empty level, its LUMO is a state of its box. The dipole is the whole cell's, and is positive where its positive end is on top. Bader's charges are left out where their basins were doubtful, and on a slab with covalent bonds between like atoms, where their signs can mislead. Hirshfeld's are on another scale, and are usually several times smaller. ", "in_order": [{"state": "the surface before the step", "is": "a minimum", "lengths_Å": {"Si49–Si41": 2.33}, "bonded_neighbours_Å": {"Si41": "Si49 2.33, Si50 2.35, Si34 2.36, Si37 2.37", "Si49": "F81 1.57, F73 1.59, F83 1.60, Si41 2.33"}, "hirshfeld_charges_e": {"Si41": -0.01, "Si49": 0.46}, "gap_eV": {"r²SCAN+rVV10": 1.63, "HSE06-D3(BJ)": 2.08}, "band_edges_from_the_vacuum_eV": {"r²SCAN+rVV10": {"highest_filled": -6.89, "lowest_empty": -5.26}, "HSE06-D3(BJ)": {"highest_filled": -7.27, "lowest_empty": -5.18}}, "dipole_e_Å": -1.07}, {"state": "the arriving gas", "is": "a molecule of Br₂", "lengths_Å": {"Br85–Br86": 2.29}, "bonded_neighbours_Å": {"Br85": "Br86 2.29", "Br86": "Br85 2.29"}, "hirshfeld_charges_e": {"Br85": 0.0, "Br86": 0.0}, "homo_lumo_gap_eV": {"r²SCAN+rVV10": 2.64, "HSE06-D3(BJ)": 3.7}}, {"state": "the adsorbed complex", "is": "a minimum off the path, the lowest that was found with the gas whole, which may lie at another site", "energy_eV": -0.26, "lengths_Å": {"Br85–Br86": 2.29, "Br85–F79": 3.14, "Br85–F78": 3.22}, "bonded_neighbours_Å": {"F78": "Si54 1.60", "F79": "Si55 1.60", "Br85": "Br86 2.29", "Br86": "Br85 2.29"}, "hirshfeld_charges_e": {"F78": -0.18, "F79": -0.18, "Br85": 0.04, "Br86": 0.02}, "gap_eV": {"r²SCAN+rVV10": 1.63, "HSE06-D3(BJ)": 2.09}, "dipole_e_Å": -1.0}, {"state": "the surface after the step", "is": "a minimum", "lengths_Å": {"Si41–Br86": 2.27}, "bonded_neighbours_Å": {"Si41": "Br86 2.27, Si50 2.35, Si34 2.35, Si37 2.42", "Br86": "Si41 2.27"}, "hirshfeld_charges_e": {"Si41": 0.09, "Br86": -0.01}, "gap_eV": {"r²SCAN+rVV10": 1.56, "HSE06-D3(BJ)": 2.03}, "band_edges_from_the_vacuum_eV": {"r²SCAN+rVV10": {"highest_filled": -6.76, "lowest_empty": -5.2}, "HSE06-D3(BJ)": {"highest_filled": -7.16, "lowest_empty": -5.13}}, "dipole_e_Å": -0.99}, {"state": "the leaving gas", "is": "a molecule of SiBrF₃", "lengths_Å": {"Si49–Br85": 2.16}, "bonded_neighbours_Å": {"Si49": "F83 1.57, F73 1.57, F81 1.57, Br85 2.16", "Br85": "Si49 2.16"}, "hirshfeld_charges_e": {"Si49": 0.57, "Br85": -0.04}, "homo_lumo_gap_eV": {"r²SCAN+rVV10": 7.66, "HSE06-D3(BJ)": 8.16}}]}, "structures": {"about": "Positions in Å of the reacting groups and the atoms that hold them, with the vacuum along +z. The minima and saddles are r²SCAN+rVV10's. The slab is periodic in its plane, so two bonded atoms may be printed a cell apart.", "the surface before the step": "Si34 2.75 8.23 12.43; Si37 5.33 5.39 12.37; Si41 4.17 6.91 13.77; Si49 2.84 6.69 15.68; Si50 6.05 7.74 14.92; F73 2.81 8.20 16.19; F81 3.37 5.80 16.86; F83 1.30 6.37 15.45", "the surface after the step": "Si34 2.75 8.24 12.41; Si37 5.28 5.42 12.44; Si41 4.17 7.04 13.85; Si50 6.10 7.78 14.95; Br86 2.88 7.00 15.72"}, "run_times": ["search for the lowest product with the learned potential PET-MAD and D3(BJ), 3 runs (82 to 86 atoms): 135 to 257 s each on 16 vCPUs (AMD EPYC, Intel Xeon).", "relaxations with the learned potential PET-MAD and D3(BJ) (84 atoms): 227 s on 8 vCPUs (AMD EPYC).", "search for the step's paths with the learned potential PET-MAD and D3(BJ), 2 runs (86 atoms): 905 to 4,557 s each on 16 vCPUs (AMD EPYC, Intel Xeon).", "starts for a second search with the learned potential PET-MAD and D3(BJ), 2 runs (86 atoms): 256 to 517 s each on 8 vCPUs (AMD EPYC).", "searches for saddles and their ends with a learned potential, and not DFT, 2 runs (86 atoms): 76 to 198 s each on one shared H100.", "single points on a second search's paths with the learned potential PET-MAD and D3(BJ), 2 runs (86 atoms): 41 to 83 s each on 4 vCPUs (AMD EPYC).", "first guesses at the step's saddles with the learned potential PET-MAD and D3(BJ) (86 atoms): 266 s on 16 vCPUs (Intel Xeon).", "relaxations with a learned potential, and not DFT (81 atoms): 26 s on one shared H100.", "checks of the proposed structures with the learned potential PET-MAD and D3(BJ) (86 atoms): 27 s on 8 vCPUs (AMD EPYC).", "single points of a molecule or a capped cluster in HSE06-D3(BJ), ωB97M-V, r²SCAN+rVV10, in a triple-zeta basis, in PySCF (29 atoms): 697 s on 16 vCPUs (Intel Xeon).", "single points of a molecule or a capped cluster in HSE06-D3(BJ), ωB97M-V, r²SCAN+rVV10, in a triple-zeta basis, in PySCF (2 atoms): 13 s on 8 vCPUs (Intel Xeon).", "single points of a molecule or a capped cluster in HSE06-D3(BJ), ωB97M-V, r²SCAN+rVV10, in a triple-zeta basis, in PySCF, 3 runs (31 atoms): 356 to 435 s each on 32 vCPUs (AMD EPYC).", "search for open lines to the bond with the learned potential PET-MAD and D3(BJ) (86 atoms): 921 s on 16 vCPUs (AMD EPYC)."]}